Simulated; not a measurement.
{"formula": "Ti2WO6", "space_group": "C2/m", "property": "refractive index and optical absorption", "method": {"name": "r²SCAN+U by independent particles, moved to HSE06's gap, without excitons, local fields, phonons or spin–orbit coupling", "program": "dft", "known_error": "We have no test on magnets, and in our tests on 54 other crystals with direct gaps over 1.2 eV, it missed the refractive index measured below the gap by 3% on average."}, "notes": ["Those differ slightly, which adds to the error of any difference between the runs, and can by itself fail a check.", "In a magnet one shift for all transitions is crude, and those within an ion's own shell, which colour many such crystals, are missing. If p, d or f levels of W form a band edge, spin–orbit coupling mixes them, which can brighten a weak or forbidden transition, though not one that parity forbids, and can shrink the spread between polarisations.", "Spin–orbit coupling, which is left out, may change the gap and this spectrum.", "The onsets share the error of HSE06's gap. In our one test on a magnet of a 4d or 5d metal HSE06's gap was about 2 eV wider than the measured one, and in 44 magnetic insulators of 3d metals it missed by 0.7 eV on average.", "Coordinates of k are in the reciprocal axes of the conventional cell.", "The remaining notes are on the crystal's structure and ground state.", "The gap in r²SCAN+U may be too narrow, but a U on Mo or W can also open a gap in a crystal that is really a metal.", "The magnetic orders were compared without spin–orbit coupling, which is strong on W, and can change which is lowest.", "r²SCAN+U can choose the wrong magnetic order, or give one to a crystal that really has none.", "With a U, an order of the d orbitals can distort a crystal far more than it really does."], "caution": "Some of these results are doubtful; see the notes after them.", "structure": {"cell": {"a": 5.029, "b": 8.639, "c": 4.423, "beta": 90.74}, "sites": [["Ti", "4g", 0, 0.3354, 0], ["W", "2c", 0, 0, 0.5], ["O", "4i", 0.3442, 0, 0.2352], ["O", "8j", 0.166, 0.1675, 0.7626]], "relaxed_in": "r²SCAN+U (U = 1.4 eV on Ti and 3 eV on W)", "starting_structure": "a calculated one from the Alexandria database"}, "values": {"refractive_index_at_long_wavelengths": 2.87, "electronic_permittivity": 8.23, "refractive_index_at_589_nm": 2.38, "refractive_index_at_589_nm_by_polarisation": {"at 4° from c": 2.23, "nearly perpendicular to the bc plane": 2.34, "along b": 2.56}, "birefringence_at_long_wavelengths": 0.118, "birefringence_at_589_nm": 0.329, "abbe_number": null, "onset_of_direct_absorption_at_1_per_μm_eV": 0.96, "onset_above_band_gap_eV": 0.75, "onset_of_direct_absorption_at_10_per_μm_eV": 1.45, "direct_absorption_at_589_nm_per_μm": 9.9, "efficiency_of_an_ideal_solar_cell_0.5_μm_thick_by_direct_absorption_percent": 1.2}, "ground_state": {"method": "r²SCAN+U", "program": "dft", "energy_above_hull_meV_per_atom": 56, "magnetic_order": "ferromagnetic"}, "notes_on_the_results": {"notes": ["Every transition is moved down by 0.23 eV, which makes the least direct gap 0.21 eV, as in HSE06. That is also its band gap.", "The transition across r²SCAN+U's least direct gap, at the zone-boundary point k = (0, 1, 0), is forbidden or nearly so: its Kane energy 2|p|²/m is under 0.01 eV. No transition at that point up to 3.0 eV higher has a mean Kane energy of 1 eV.", "Direct absorption that is under 1 per μm, but can still matter in a thick piece, begins at the least direct gap of 0.21 eV.", "Some polarisation reaches 1 per μm at 0.86 eV, and at 1.03 eV all of them do, a spread of 0.17 eV. The first polarisation lies at 10° from a and the last at 25° from c, 76° apart.", "Up to 7 eV, the mean ε₂, smoothed, has peaks of 4.5 at 1.6 eV and 8.9 at 4.5 eV.", "Light of 589 nm lies above the direct gap, so the index there is the real part of a complex one, which we haven't tested and which can change fast with the wavelength. The mean index rises by 0.0967 from 656 to 486 nm, for an Abbe number of 14.2, which doesn't count, since the crystal absorbs at or near those wavelengths.", "Sunlight (AM1.5G) offers 69.0 mA/cm² above the band gap of 0.21 eV, of which a film 500 nm thick on a mirror, with no reflection at its front, absorbs 55.1. With only the radiative loss of a perfect absorber with that gap, a film's efficiency would be 1.2%.", "Where absorption is strong near so narrow a direct gap, a small error in that gap changes the index greatly, even at long wavelengths. So the index, the permittivity and any birefringence may be far off.", "HSE06 can hold up moments and open a false gap in a compound of a 4d or 5d metal that is really a metal, as many ruthenates and molybdates are.", "The remaining notes are on the crystal's structure and ground state.", "The crystal's structure is within 0.1 Å of space group P-31m.", "The crystal's relaxation began in space group P-31m with 9 atoms in the primitive cell, and didn't keep that symmetry.", "One compound that might be among its lowest competing phases, W₈O₂₁ (from the Materials Project, space group Pbam, with 116 atoms in its primitive cell), went uncalculated, so the energy above the hull may be too low.", "The gap depends on the magnetic order: on the k-points of the final runs in r²SCAN+U, an order with opposed spins at +1.7 meV per W has a gap about 0.5 eV wider than the given order's."]}, "run_times": {"this_property": ["HSE06 single point with band energies (9 atoms, 80 k-points, bands at 4 k-points, spin-polarised): 33 s on 16 vCPUs (AMD EPYC).", "PBEsol+U single point, 2 runs (9 atoms, 36 k-points, spin-polarised): 6 s each on 4 vCPUs (AMD EPYC).", "PBEsol+U search for the lowest filling of the orbitals (9 atoms, 36 k-points, spin-polarised, light settings): 31 s on 4 vCPUs (AMD EPYC).", "HSE06 single point with band energies (9 atoms, 80 k-points, bands at 4 k-points, spin-polarised): 2.3 min on 16 vCPUs (Intel Xeon).", "r²SCAN+U single point with independent-particle optics, 2 runs (9 atoms, 448 k-points, spin-polarised): 20 s (1 k-point for the optics, 26 empty bands) and 4.7 min (39 empty bands) on 16 vCPUs.", "Together these used 2.2 vCPU-hours."]}}